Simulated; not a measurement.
{"formula": "PaVI6", "space_group": "P-31m", "property": "relaxed structure and formation energy", "method": {"name": "r²SCAN+U+rVV10 (U = 1 eV on V)", "program": "dft", "known_error": "On oxides and halides with a U in our tests, it missed measured formation enthalpies by 0.03 eV per atom and volumes by 2% on average."}, "notes": ["A learned potential took the relaxation's first steps, and DFT finished it. No distortion of lower symmetry was looked for, except any that an order of spins or orbitals brings, so the crystal may be unstable against one.", "The values with spin–orbit coupling rest on a further run, with no atom moved and the spins started along c. All the others leave it out. With Pa to Cm we haven't tested the coupling's effect on the formation energy against measurement, and it can differ much between functionals and between programs.", "The hull is built from a list of measured and predicted phases of these elements, in the same method. Most of those were relaxed by a learned potential and then loosely by DFT, which in a few left the potential's cell as it was.", "The energies of the metals with a U, and of O₂, F₂ and Cl₂, each have a shift that is fitted to measured formation enthalpies.", "Few compounds of Pa have been made, so a missing competing phase is likelier than usual.", "A partly filled 5f shell has several states in r²SCAN, and a calculation can end in one that is up to 0.1 eV per atom above the lowest, with another gap and another ranking of the magnetic orders.", "The moments on protactinium are the spins alone, without the orbital moment, which opposes the spin and is usually as large or larger. The real moments on protactinium, and their order, may be quite different, or they may vanish.", "Protactinium has no stable isotope, so this crystal is radioactive.", "With spin–orbit coupling a gap in r²SCAN+U+rVV10 is usually too narrow, so it needn't be nearer the real one than the gap without.", "r²SCAN+U+rVV10 can choose the wrong magnetic order, or give one to a crystal that really has none."], "caution": "Some of these results are doubtful; see the notes after them.", "values": {"formation_energy_eV_per_atom": -0.987, "energy_above_hull_meV_per_atom": 4, "band_gap_eV": 1.04, "gap_is_direct": false, "least_direct_gap_eV": 1.08, "density_g_per_cm3": 5.3, "volume_Å3_per_atom": 40.83, "magnetic_order": "ferromagnetic", "kind_of_order_is_decided_in_this_method": false, "net_moment_μB_per_formula_unit": 4.0, "formation_energy_with_spin_orbit_eV_per_atom": -0.973, "band_gap_with_spin_orbit_eV": 0.85, "dimensions_of_bonding": 1, "is_polar": false, "nearest_neighbours_Å": {"V–I": 2.88, "Pa–I": 3.03}, "neighbours": {"Pa": "6 I at 3.03 Å and 2 V at 3.55 Å [PaI₆ octahedron, angles 85 to 95°]", "V": "6 I at 2.88 Å and 2 Pa at 3.55 Å [VI₆ octahedron]", "I": "1 V at 2.88 Å and 1 Pa at 3.03 Å"}, "lowest_mixture_of_other_formulas": [{"formula": "PaI4", "space_group": "P2_1/c", "share_of_atoms": 0.625, "formation_energy_eV_per_atom": -1.122, "structure_is_by_analogy": true}, {"formula": "VI2", "space_group": "P-3m1", "share_of_atoms": 0.375, "formation_energy_eV_per_atom": -0.774, "structure_is_from": "the Materials Project"}], "energy_above_that_mixture_meV_per_atom": 4}, "structure": {"cell": {"a": 7.289, "c": 7.098}, "sites": [["Pa", "1a", 0, 0, 0], ["V", "1b", 0, 0, 0.5], ["I", "6k", 0.3237, 0, 0.2671]], "relaxed_in": "r²SCAN+U+rVV10 (U = 1 eV on V)", "before_relaxation": {"source": "a guess, made by putting other elements into another crystal's structure, and relaxing or resizing it with learned potentials", "space_group": "C2/m", "cell": {"a": 7.933, "b": 13.873, "c": 7.113, "beta": 91.03}, "sites": [["Pa", "2a", 0, 0, 0], ["V", "2c", 0, 0, 0.5], ["I", "4i", 0.2962, 0, 0.7395], ["I", "8j", 0.147, 0.1474, 0.2671]]}}, "notes_on_the_results": {"notes": ["The crystal's relaxation began in space group C2/m with 8 atoms in the primitive cell, and ended within 0.03 Å of the higher symmetry of space group P-31m.", "Through its 6 I, Pa shares faces with 2 V. Through its 6 I, V shares faces with 2 Pa.", "The strongest bonds, judged by their lengths, form chains, and the shortest contact between those is I–I at 4.19 Å.", "The formation energy is relative to tetragonal Pa, V's fitted energy and solid I₂.", "Another structure of this formula, one built by analogy with a form of UVI₆, in space group C2/m, is level with the crystal, and has nearly the same volume.", "The magnetic order is undecided, since the lowest states are too close to rank with confidence.", "Occupations of the d shells' natural orbitals, out of 1 for each spin, with U = 1 eV on V: V, majority 0.99 × 2, 0.91, 0.21 × 2 and minority 0.14 × 2, 0.03 × 3.", "The band gap is indirect, from A to M. Both edges of the gap belong to the majority spin. The least direct gap within one spin lies at A. r²SCAN puts the filled 5f levels of protactinium too high and the empty ones too low, so the real gap may be much wider than r²SCAN's, as it was by 1.5 to 2 eV in our tests of three dioxides."]}, "run_times": {"relaxation_and_ground_state": ["The learned potential PET-OMat, first guess at the structure, which DFT may not use (8 atoms): 11 s on 4 vCPUs (AMD EPYC).", "r²SCAN+U+rVV10 single point, 5 runs (8 atoms): from 52 s (32 k-points, light settings) to 2.7 min (36 k-points, spin-polarised) on 4 vCPUs (Intel Xeon), summing to 6.5 min.", "r²SCAN+U+rVV10 single point, 9 runs (spin-polarised, light settings): from 24 s (16 atoms, 16 k-points) to 3.1 min (16 atoms, 48 k-points) on 16 vCPUs (Intel Xeon), summing to 8.2 min.", "r²SCAN+U+rVV10 relaxation, 6 runs (spin-polarised): from 54 s (8 atoms, 32 k-points, 2 steps) to 4.3 min (8 atoms, 36 k-points, 11 steps) on 16 vCPUs, summing to 14 min.", "r²SCAN+U+rVV10 single point with band energies, 3 runs (8 atoms, 128 k-points, spin-polarised): from 31 s (bands at 82 k-points) to 86 s (bands at 77 k-points) on 16 vCPUs, summing to 2.8 min.", "r²SCAN+U+rVV10 single point with band energies (8 atoms, 3×3×3 k-mesh, bands at 14 k-points, spin-polarised): 80 s on 4 vCPUs (Intel Xeon).", "r²SCAN+U+rVV10+SOC single point with band energies, 2 runs (8 atoms, 3×3×3 k-mesh): 3.2 min (bands at 14 k-points) and 4.4 min (with a search for the band edges over many further k-points) on 16 vCPUs.", "Together these used 9.2 vCPU-hours."]}}